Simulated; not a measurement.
{"formula": "CrNi5Sb", "space_group": "P4/mmm", "property": "electric field gradients and quadrupole couplings", "method": {"name": "r²SCAN", "program": "our DFT code", "known_error": "In our tests on 74 crystals, none a known magnet or with a U, 83 quadrupole couplings lay typically 10% from the measured ones, but small ones can be far off, and in four salts with nearly degenerate d orbitals Fe's Mössbauer splittings were mostly 1.6 to 3 times too large."}, "notes": ["The gradients are for atoms at rest. Vzz is the tensor's principal value of largest size. A coupling is the size of eQVzz/h, for the isotope's tabulated quadrupole moment Q (Stone, IAEA, INDC(NDS)-0833, 2021). A site's number counts its element's sites in the structure's order.", "Spin–orbit coupling is left out, which can move the gradients at and beside Sb. In our tests it moved some heavy elements' by next to nothing, and Bi's in Bi₂Se₃ by over half.", "The gradients are those of the magnetic state, whose order, uneven filling of the orbitals or slight distortion can give a site a gradient or an asymmetry that the structure's symmetry forbids. Where it makes a site's atoms differ, the largest is given. An NQR line leaves out the hyperfine field of that order, which would split it.", "The remaining notes are on the crystal's structure and ground state.", "r²SCAN puts the magnetic metals Cr, Fe and Co too low in energy beside many of their compounds, so one that has been made can seem unstable, most of all where that element is among its competing phases.", "r²SCAN can give a metal moments that are too large, or that the real one lacks, and can choose the wrong order."], "caution": "Some of these results are doubtful; see the notes after them.", "values": {"sites": {"Cr": {"Vzz_1e21_V_per_m2": 1.04, "asymmetry": 0.0, "isotope": "53Cr", "quadrupole_coupling_size_MHz": 3.76, "highest_NQR_line_MHz": 1.88}, "Ni1": {"Vzz_1e21_V_per_m2": -2.88, "asymmetry": 0.0, "isotope": "61Ni", "quadrupole_coupling_size_MHz": 11.3, "highest_NQR_line_MHz": 5.64}, "Ni2": {"Vzz_1e21_V_per_m2": 2.48, "asymmetry": 0.39, "isotope": "61Ni", "quadrupole_coupling_size_MHz": 9.7, "highest_NQR_line_MHz": 4.97}, "Sb": {"Vzz_1e21_V_per_m2": -9.33, "asymmetry": 0.0, "Vzz_axis": "along c", "isotope": "121Sb", "quadrupole_coupling_size_MHz": 122, "highest_NQR_line_MHz": 36.7}}}, "structure": {"cell": {"a": 3.538, "c": 7.213}, "sites": [["Cr", "1a", 0, 0, 0], ["Ni", "1c", 0.5, 0.5, 0], ["Ni", "4i", 0, 0.5, 0.2431], ["Sb", "1d", 0.5, 0.5, 0.5]], "relaxed_in": "r²SCAN", "starting_structure": "a guess, made by putting other elements into a known structure and scaling its cell"}, "ground_state": {"method": "r²SCAN", "program": "our DFT code", "energy_above_hull_meV_per_atom": 89, "magnetic_order": "ferromagnetic"}, "notes_on_the_results": {"notes": ["By Löwdin's projections, Sb's p orbital along the axis of Vzz holds 1.25 electrons, and the two across it 1.18 each on average. These counts move charge from anions to cations, so they compare only between sites with like neighbours, and to about 0.03 electron. In our tests an imbalance of under 0.2 electron followed the gradient poorly.", "The gradient at Ni1 and Ni2 is less sure than the known error says. In our repeats of gradients over 0.3 × 10²¹ V/m² that passed our other checks, our DFT code's and VASP's sizes differed by over a quarter at 17 of 48 sites of Ni and 12 of 44 of Ir, against 4% of all others.", "At Cr, Ni1 and Ni2, a coarser mesh of k-points may change the gradient by up to a quarter, or by 0.04 × 10²¹ V/m² where it is small."]}, "run_times": {"this_property": ["Our DFT code, r²SCAN single point with electric field gradients, 2 runs (7 atoms, spin-polarised): 53 s (1,944 k-points) and 93 s (4,096 k-points) on 16 vCPUs (Intel Xeon).", "Our DFT code, r²SCAN single point (7 atoms, 980 k-points, spin-polarised): 58 s on 4 vCPUs (AMD EPYC).", "Together these used 43 vCPU-minutes."]}}